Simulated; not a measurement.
{"material": "amorphous SiO₂/largely crystalline HfO₂ with an oxide layer of 50% Dy and 50% Pa", "family": "dipole layers between amorphous silica and largely crystalline hafnia", "design": {"dopant": "Dy", "codopant": "Pa", "share": 50}, "added_cations_1e14_per_cm2": {"Dy": 3.63, "Pa": 3.63}, "method": "Learned potentials made this structure. NEP89 quenched the two films, and PET-MAD relaxed them, and then, with every mass set to 25 u, melted the middle of the stack at 5000 K, held it at 3200 K for 4.5 ps, cooled it to 1400 K in 9 ps and then to 100 K, and relaxed it. r²SCAN in our DFT code at 500 eV (PAW, Γ point, dipole correction) then relaxed it for up to 12 steps, towards 0.12 eV/Å. Atoms tagged 0 stayed where the potentials put them, and those tagged 2 moved as one body. The undoped stacks' and crystalline oxides' values were calculated beforehand in our DFT code, with the same PAW files. A threshold shift is the vacuum step of a blank, which is the same stack with a layer of HfO₂, less this stack's. The learned potential is poor for open 4f shells, so it melted Y in place of Dy, and only the DFT relaxation tells the two apart. There Dy is trivalent, with its 4f electrons held in the core, so their levels are left out of the gap.", "check_against_measurements": "This method missed its check: for six elements, differences between mean shifts were 0.32 V off, where 0.25 was allowed and predicting no change gives 0.44. That supports a large change's direction, and not its size. The other quantities are unchecked. Measured with Dy alone, in other stacks: about −0.25 V from a 1 nm cap, of which an unknown share reached the interface (Van Elshocht et al., Journal of Vacuum Science and Technology B 27, 209, 2009). No measured shift was compared for Pa.", "limits": "There is no silicon channel, gate metal or fixed charge, and the layer was put at the interface by hand. The potentials have no explicit long-range electrostatics. PET-MAD's energies favour large dipoles more than r²SCAN's do, so it probably exaggerates differences between layers. The slab's free faces can set its gap. The melt's height is fixed by an assumed volume for each oxide, which the added thickness mostly repeats.", "note": "This is one small glass. Its step scatters from glass to glass by 0.6 to 1.2 V, depending on the layer, so only the mean of many is a prediction. A state's shares are as our DFT code divides it among the atoms, and another division would give other shares.", "caution": "Some of these results are doubtful; see the notes after them.", "zero_of_the_shifts": "The blank only adds HfO₂ to HfO₂, which should shift nothing, yet its vacuum step lies 0.26 ± 0.05 V from that of the stack with no layer, for an unknown cause. So the zero of these shifts is unsure by about that much, and those from the blank were mostly more negative than the measured ones. This layer's mean shift is negative from the blank and positive from the stack with no layer, so the calculation doesn't show which way it moves a threshold.", "threshold_shift_of_all_cells_V": {"mean": -0.192, "standard_error": 0.068, "cells": 128, "mean_from_the_stack_with_no_layer": 0.073}, "r2SCAN": {"vacuum_step_hafnia_less_silica_eV": -2.63, "slab_gap_eV": 2.203, "highest_filled_state_shares": {"O": 0.95, "Si": 0.03, "Hf": 0.0, "Dy": 0.01, "Pa": 0.0}, "lowest_empty_state_shares": {"O": 0.12, "Si": 0.0, "Hf": 0.02, "Dy": 0.0, "Pa": 0.86}, "threshold_shift_V": 1.654, "largest_force_left_eV_per_angstrom": 0.077, "dopants": {"Dy": {"effective_coordination_number": 5.34, "oxygen_bond_angstrom": 2.29, "share_of_its_oxygens_on_Si": 0.45, "share_of_its_oxygens_on_Hf": 0.45}, "Pa": {"effective_coordination_number": 5.72, "oxygen_bond_angstrom": 2.201, "share_of_its_oxygens_on_Si": 0.27, "share_of_its_oxygens_on_Hf": 0.73}}, "Si_O_Si_bridges": 41, "oxygens_on_one_Si": 14, "O_O_bonds": 0}, "structure_from_the_learned_potentials": {"cell_angstrom": [10.5, 10.5, 30.0], "elements": "O O O O O O Si O Si Si Si O O O O O Si Si Si O O O O O O Si Si Si O O O Si O O O O Si O O O O Si O O O O Si Si O O Si Si O O Si O O O O O Si Si Si Si O O O Si O O O Si O O Hf O O Hf O Hf O O O Hf O Hf O O O O Hf O Hf Hf Hf Hf O O O O O O Hf O O O Hf O Hf O O O O Hf O O Hf Hf O O O Hf O O Hf O Hf O O O Hf Hf O O O Hf Hf O O O O Hf O O O Dy O O Dy O Pa Pa O O Dy O O O O Pa O Pa Dy O O O O O", "tags": "101110011011010001010010011000100001011110010000100011110011111001010101211122122221221112212111211211222111121122221212211221122111221221112221111111111111111111111111", "positions_angstrom": [[8.055, 2.189, 10.517], [5.072, 6.774, 6.719], [5.658, 5.863, 10.726], [9.181, 3.662, 12.323], [1.723, 8.124, 11.943], [7.881, 7.636, 6.381], [1.552, 8.604, 6.724], [5.819, 8.787, 10.897], [4.279, 5.342, 10.09], [4.148, 9.952, 6.556], [8.94, 1.168, 14.608], [3.136, 6.007, 11.07], [2.979, 3.093, 6.626], [0.391, 7.924, 14.32], [3.766, 5.393, 8.448], [9.77, 1.144, 8.813], [4.413, 2.364, 6.857], [5.591, 8.972, 12.49], [8.202, 1.289, 9.217], [4.264, 3.74, 10.545], [1.189, 4.68, 8.208], [5.832, 3.13, 6.549], [2.428, 0.031, 12.557], [2.469, 7.542, 7.588], [9.342, 5.638, 5.66], [1.698, 6.631, 11.336], [3.845, 0.69, 12.128], [9.357, 4.074, 6.107], [6.7, 7.83, 8.573], [0.802, 9.751, 7.587], [1.068, 6.802, 9.876], [0.252, 5.694, 9.069], [4.373, 0.968, 6.009], [9.897, 6.681, 8.068], [2.63, 5.498, 6.125], [8.398, 8.26, 10.757], [3.447, 0.871, 9.01], [8.148, 1.455, 13.204], [0.856, 9.98, 10.25], [6.452, 3.243, 12.166], [0.684, 5.667, 12.225], [7.42, 2.819, 6.829], [1.883, 1.278, 8.827], [4.55, 4.584, 13.114], [0.444, 3.66, 6.019], [4.423, 2.023, 8.446], [1.805, 4.212, 6.751], [0.62, 0.262, 8.827], [8.612, 2.666, 18.821], [3.784, 10.035, 8.149], [9.432, 7.019, 6.528], [6.34, 7.835, 6.995], [6.883, 8.367, 13.292], [9.796, 4.946, 10.154], [7.151, 8.766, 9.899], [8.609, 6.142, 12.451], [8.34, 2.939, 5.421], [7.462, 1.465, 7.762], [3.94, 2.209, 12.644], [3.853, 0.603, 10.532], [4.823, 3.42, 12.026], [9.672, 5.124, 11.783], [8.324, 5.172, 15.662], [3.541, 6.37, 7.174], [8.438, 3.956, 7.505], [7.511, 10.331, 9.546], [2.795, 9.296, 5.851], [7.962, 2.625, 12.076], [5.598, 9.187, 6.431], [5.369, 2.877, 16.135], [0.24, 7.899, 5.984], [1.244, 9.671, 11.785], [7.726, 3.078, 22.561], [8.794, 8.347, 21.003], [9.545, 4.724, 18.71], [4.406, 8.165, 13.247], [7.725, 10.08, 22.561], [3.887, 1.325, 23.058], [3.59, 9.914, 18.711], [1.222, 6.574, 24.153], [7.769, 1.327, 24.518], [10.254, 6.576, 22.759], [10.253, 3.076, 22.761], [4.585, 4.753, 19.079], [2.516, 4.824, 24.529], [1.222, 3.074, 24.154], [6.196, 3.559, 19.119], [5.76, 6.345, 19.706], [2.521, 7.49, 15.956], [7.769, 4.826, 24.516], [6.476, 3.073, 24.148], [4.188, 5.114, 17.22], [9.139, 4.825, 23.046], [7.456, 2.739, 20.51], [6.977, 2.54, 17.234], [2.57, 10.052, 20.429], [0.076, 1.324, 24.574], [8.925, 10.261, 18.638], [3.49, 1.316, 21.01], [5.33, 1.323, 24.579], [8.687, 6.696, 18.714], [0.036, 8.572, 16.824], [1.222, 10.073, 24.154], [0.075, 4.826, 24.575], [2.476, 6.578, 22.572], [8.532, 4.844, 20.611], [4.231, 8.156, 15.31], [0.61, 5.96, 18.088], [2.319, 2.908, 20.417], [10.252, 10.074, 22.762], [3.067, 10.035, 15.546], [1.204, 8.472, 20.2], [5.0, 10.074, 22.766], [6.476, 6.573, 24.147], [2.517, 1.328, 24.53], [5.329, 8.323, 24.579], [10.208, 1.322, 18.533], [9.139, 1.325, 23.046], [9.034, 1.331, 20.927], [2.474, 3.079, 22.57], [7.727, 6.578, 22.561], [4.801, 8.228, 18.928], [9.059, 10.069, 15.0], [2.517, 8.327, 24.528], [3.889, 8.324, 23.056], [3.84, 8.483, 20.906], [0.826, 3.043, 15.799], [5.329, 4.824, 24.579], [7.768, 8.326, 24.515], [3.412, 2.975, 18.794], [7.613, 6.801, 20.362], [7.849, 10.145, 20.412], [0.075, 8.323, 24.576], [5.0, 3.074, 22.766], [6.476, 1.076, 20.549], [6.476, 10.073, 24.148], [9.14, 8.324, 23.045], [6.067, 0.9, 17.657], [1.202, 1.192, 19.833], [5.345, 8.358, 16.985], [5.001, 6.573, 22.764], [3.887, 4.824, 23.057], [2.474, 10.08, 22.572], [0.819, 4.465, 20.203], [4.962, 6.322, 14.963], [3.96, 1.185, 17.208], [8.33, 1.924, 15.901], [10.5, 9.958, 12.746], [9.0, 8.326, 12.808], [5.191, 0.032, 12.739], [0.935, 9.875, 15.222], [1.693, 6.512, 20.182], [7.173, 4.852, 14.629], [8.067, 4.56, 17.177], [8.379, 8.492, 17.282], [6.74, 8.671, 19.472], [3.473, 4.723, 20.839], [8.676, 6.786, 15.857], [2.745, 2.525, 15.821], [4.081, 4.42, 15.313], [3.309, 6.724, 18.936], [0.626, 6.564, 15.958], [6.304, 6.041, 12.91], [0.243, 3.24, 17.718], [0.017, 1.678, 14.508], [9.853, 4.604, 15.345], [1.836, 4.817, 15.273], [0.756, 0.81, 16.891]]}, "structure_after_r2SCAN": {"cell_angstrom": [10.5, 10.5, 30.0], "elements": "O O O O O O Si O Si Si Si O O O O O Si Si Si O O O O O O Si Si Si O O O Si O O O O Si O O O O Si O O O O Si Si O O Si Si O O Si O O O O O Si Si Si Si O O O Si O O O Si O O Hf O O Hf O Hf O O O Hf O Hf O O O O Hf O Hf Hf Hf Hf O O O O O O Hf O O O Hf O Hf O O O O Hf O O Hf Hf O O O Hf O O Hf O Hf O O O Hf Hf O O O Hf Hf O O O O Hf O O O Dy O O Dy O Pa Pa O O Dy O O O O Pa O Pa Dy O O O O O", "tags": "101110011011010001010010011000100001011110010000100011110011111001010101211122122221221112212111211211222111121122221212211221122111221221112221111111111111111111111111", "positions_angstrom": [[8.036, 2.279, 10.433], [5.072, 6.774, 6.719], [5.607, 5.853, 10.666], [9.123, 3.655, 12.308], [1.71, 8.099, 11.941], [7.881, 7.636, 6.381], [1.552, 8.604, 6.724], [5.8, 8.812, 10.846], [4.229, 5.323, 10.053], [4.148, 9.952, 6.556], [8.757, 1.059, 14.444], [3.083, 5.955, 11.057], [2.979, 3.093, 6.626], [0.167, 7.813, 14.186], [3.766, 5.393, 8.448], [9.77, 1.144, 8.813], [4.413, 2.364, 6.857], [5.517, 8.964, 12.42], [8.202, 1.289, 9.217], [4.202, 3.708, 10.445], [1.189, 4.68, 8.208], [5.832, 3.13, 6.549], [2.372, 0.027, 12.514], [2.469, 7.542, 7.588], [9.342, 5.638, 5.66], [1.663, 6.609, 11.328], [3.799, 0.67, 12.112], [9.357, 4.074, 6.107], [6.7, 7.83, 8.573], [0.802, 9.751, 7.587], [1.041, 6.816, 9.877], [0.252, 5.694, 9.069], [4.373, 0.968, 6.009], [9.897, 6.681, 8.068], [2.63, 5.498, 6.125], [8.387, 8.251, 10.72], [3.447, 0.871, 9.01], [8.015, 1.397, 13.036], [0.822, 9.959, 10.24], [6.38, 3.226, 12.057], [0.638, 5.646, 12.216], [7.42, 2.819, 6.829], [1.883, 1.278, 8.827], [4.45, 4.567, 12.945], [0.444, 3.66, 6.019], [4.423, 2.023, 8.446], [1.805, 4.212, 6.751], [0.62, 0.262, 8.827], [8.254, 2.566, 18.537], [3.784, 10.035, 8.149], [9.432, 7.019, 6.528], [6.34, 7.835, 6.995], [6.755, 8.327, 13.271], [9.777, 4.948, 10.14], [7.145, 8.776, 9.871], [8.534, 6.125, 12.406], [8.34, 2.939, 5.421], [7.462, 1.465, 7.762], [3.886, 2.199, 12.598], [3.87, 0.581, 10.523], [4.766, 3.378, 11.906], [9.618, 5.119, 11.757], [8.112, 5.062, 15.429], [3.541, 6.37, 7.174], [8.438, 3.956, 7.505], [7.51, 10.35, 9.58], [2.795, 9.296, 5.851], [7.897, 2.646, 11.99], [5.598, 9.187, 6.431], [5.076, 2.733, 15.789], [0.24, 7.899, 5.984], [1.215, 9.633, 11.756], [7.31, 2.945, 22.231], [8.412, 8.236, 20.685], [9.203, 4.622, 18.478], [4.282, 8.133, 13.047], [7.309, 9.946, 22.232], [3.471, 1.191, 22.728], [3.262, 9.784, 18.413], [0.806, 6.44, 23.823], [7.353, 1.193, 24.188], [9.838, 6.442, 22.429], [9.837, 2.942, 22.431], [4.24, 4.624, 18.777], [2.1, 4.691, 24.199], [0.806, 2.94, 23.824], [5.847, 3.438, 18.796], [5.391, 6.21, 19.439], [2.247, 7.483, 15.707], [7.353, 4.692, 24.186], [6.06, 2.939, 23.818], [4.089, 5.009, 16.907], [8.723, 4.691, 22.716], [7.062, 2.603, 20.194], [6.668, 2.467, 16.922], [2.188, 9.933, 20.093], [-0.34, 1.19, 24.244], [8.56, 10.118, 18.335], [3.104, 1.2, 20.678], [4.914, 1.19, 24.249], [8.301, 6.59, 18.406], [-0.22, 8.502, 16.597], [0.806, 9.939, 23.824], [-0.341, 4.692, 24.245], [2.06, 6.444, 22.242], [8.154, 4.727, 20.328], [4.013, 8.067, 15.086], [0.265, 5.897, 17.918], [1.922, 2.792, 20.09], [9.836, 9.94, 22.432], [2.89, 9.977, 15.381], [0.84, 8.341, 19.915], [4.584, 9.94, 22.436], [6.06, 6.439, 23.817], [2.101, 1.194, 24.2], [4.913, 8.189, 24.249], [9.815, 1.199, 18.3], [8.723, 1.191, 22.716], [8.651, 1.195, 20.588], [2.058, 2.945, 22.241], [7.311, 6.444, 22.231], [4.433, 8.066, 18.646], [8.827, 9.955, 14.806], [2.101, 8.193, 24.198], [3.472, 8.19, 22.726], [3.432, 8.319, 20.581], [0.581, 2.928, 15.676], [4.913, 4.69, 24.249], [7.352, 8.192, 24.186], [3.039, 2.887, 18.484], [7.24, 6.686, 20.049], [7.449, 10.013, 20.088], [-0.341, 8.189, 24.246], [4.584, 2.94, 22.436], [6.085, 0.953, 20.255], [6.06, 9.939, 23.818], [8.724, 8.19, 22.716], [5.823, 0.812, 17.382], [0.814, 1.059, 19.588], [5.129, 8.243, 16.748], [4.585, 6.439, 22.434], [3.471, 4.69, 22.728], [2.058, 9.946, 22.242], [0.442, 4.398, 20.003], [4.694, 6.238, 14.746], [3.706, 1.049, 16.907], [8.146, 1.819, 15.734], [10.479, 9.888, 12.746], [8.879, 8.301, 12.776], [5.126, 0.009, 12.763], [0.745, 9.773, 15.084], [1.396, 6.392, 19.928], [6.97, 4.704, 14.409], [7.787, 4.454, 16.924], [8.049, 8.386, 16.972], [6.338, 8.535, 19.217], [3.076, 4.618, 20.529], [8.455, 6.677, 15.589], [2.485, 2.416, 15.575], [3.823, 4.293, 15.03], [2.967, 6.55, 18.601], [0.395, 6.472, 15.775], [6.18, 6.039, 12.794], [-0.038, 3.126, 17.585], [-0.166, 1.546, 14.366], [9.656, 4.5, 15.184], [1.625, 4.729, 15.235], [0.488, 0.73, 16.714]]}, "notes_on_the_results": {"known_limit": "Where our DFT code holds a lanthanide's 4f shell in the core, it uses pslibrary's PAW files with an added f projector. That projector was set by agreement with VASP, so a repeat in VASP isn't wholly independent. "}, "run_times": ["melt and quench of 2 cells with the learned potential PET-MAD, 64 runs (168 atoms): 2,068 to 5,717 s each on 4 vCPUs (AMD EPYC, Intel Xeon).", "r²SCAN relaxation in our DFT code, 128 runs (168 atoms): 324 to 1,745 s each on 16 vCPUs (AMD EPYC, Intel Xeon).", "HSE06 single point in our DFT code, 4 runs (168 atoms): 558 to 1,203 s each on 16 vCPUs (AMD EPYC, Intel Xeon)."]}